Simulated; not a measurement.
{"formula": "Sr2CoPtO6", "space_group": "P-1", "property": "relaxed structure and formation energy", "method": {"name": "r²SCAN+U (U = 2.3 eV on Co)", "program": "our DFT code", "known_error": "On oxides and halides with a U in our tests, it missed measured formation enthalpies by 0.03 eV per atom and volumes by 1% on average. Its competing phases and elements may have used any of our builds. Put on one zero, their energies agreed within 0.13 meV per atom in nine of ten, but about one magnetic run in fifty ended in another state."}, "notes": ["The values with spin–orbit coupling rest on a further run, with no atom moved and the spins started along c. All the others leave it out. In our tests on six compounds, our DFT code and VASP differed by 0.01 eV per atom on average in the coupling's effect on the formation energy.", "The hull is built from a list of measured and predicted phases of these elements, in the same method. Most of those were relaxed by a learned potential and then loosely by DFT, which in a few left the potential's cell as it was.", "The energies of the metals with a U, and of O₂, F₂ and Cl₂, each have a shift that is fitted to measured formation enthalpies.", "The states at the Fermi level are averaged over about 0.1 eV.", "A label such as O1 counts that element's sites, in the structure's order.", "The formation energy is relative to fcc Sr (ferromagnetic in r²SCAN, unlike the real metal; the moments lower that metal by about 8 meV per Sr atom), Co's fitted energy, fcc Pt and O₂'s fitted energy.", "Our list of phases has no other structure of this formula, so none was compared.", "The magnetic orders were compared without spin–orbit coupling, which is strong on Pt, and can change which is lowest.", "r²SCAN+U can choose the wrong magnetic order, or give one to a crystal that really has none."], "caution": "Some of these results are doubtful; see the notes after them.", "values": {"formation_energy_eV_per_atom": -1.852, "energy_above_hull_meV_per_atom": 28, "band_gap_eV": 0.0, "states_at_fermi_level_per_eV_per_atom": 0.42, "unenhanced_sommerfeld_coefficient_mJ_per_K2_per_mol_of_atoms": 1.0, "density_g_per_cm3": 7.19, "volume_Å3_per_atom": 12.13, "magnetic_order": "ferromagnetic", "kind_of_order_is_decided_in_this_method": false, "net_moment_μB_per_formula_unit": 5.0, "formation_energy_with_spin_orbit_eV_per_atom": -1.869, "band_gap_with_spin_orbit_eV": 0.0, "states_at_fermi_level_with_spin_orbit_per_eV_per_atom": 0.48, "dimensions_of_bonding": 3, "is_polar": false, "nearest_neighbours_Å": {"Co–O": 1.9, "Pt–O": 1.98, "Sr–O": 2.49}, "neighbours": {"Sr": "12 O at 2.49 to 3.09 Å [SrO₁₂ cuboctahedron]", "Co": "6 O (2 at 1.90, 2 at 2.02 and 2 at 2.04 Å) [CoO₆ octahedron]", "Pt": "6 O at 1.98 Å [PtO₆ octahedron]", "O1": "1 Pt at 1.98 Å, 1 Co at 2.02 Å (Pt–O–Co 161°) and 4 Sr at 2.49 to 3.09 Å", "O2": "1 Co at 1.90 Å, 1 Pt at 1.98 Å (Co–O–Pt 165°) and 4 Sr (2 at 2.62 to 2.63 and 2 at 3.00 to 3.01 Å)", "O3": "1 Pt at 1.98 Å, 1 Co at 2.04 Å (Pt–O–Co 167°) and 4 Sr (2 at 2.59, 1 at 2.91 and 1 at 2.94 Å)"}, "shortest_distances_of_other_pairs_Å": {"Sr–Co": 3.37, "Sr–Pt": 3.39, "Sr–Sr": 3.82, "Co–Pt": 3.84}, "lowest_mixture_of_other_formulas": [{"formula": "Sr6Co5O15", "space_group": "R3", "share_of_atoms": 0.52, "formation_energy_eV_per_atom": -2.112, "structure_is_from": "the Materials Project"}, {"formula": "Sr2Pt3O9", "space_group": "I23", "share_of_atoms": 0.28, "formation_energy_eV_per_atom": -1.499, "structure_is_by_analogy": true}, {"formula": "SrPtO3", "space_group": "Cmcm", "share_of_atoms": 0.2, "formation_energy_eV_per_atom": -1.81, "structure_is_by_analogy": true}], "energy_above_that_mixture_meV_per_atom": 28}, "structure": {"cell": {"a": 5.492, "b": 5.508, "c": 5.524, "alpha": 118.78, "beta": 91.59, "gamma": 118.53}, "sites": [["Sr", "2i", 0.2531, 0.505, 0.7538], ["Co", "1a", 0, 0, 0], ["Pt", "1f", 0.5, 0, 0.5], ["O", "2i", 0.1953, 0.9456, 0.6894], ["O", "2i", 0.2781, 0.0023, 0.2145], ["O", "2i", 0.2811, 0.5083, 0.2243]], "relaxed_in": "r²SCAN+U (U = 2.3 eV on Co)", "before_relaxation": {"source": "a calculated one from the Alexandria database", "space_group": "P-1", "cell": {"a": 5.561, "b": 5.571, "c": 5.62, "alpha": 119.44, "beta": 91.27, "gamma": 118.57}, "sites": [["Sr", "2i", 0.255, 0.5076, 0.7536], ["Co", "1a", 0, 0, 0], ["Pt", "1f", 0.5, 0, 0.5], ["O", "2i", 0.1895, 0.92, 0.685], ["O", "2i", 0.2808, 0.0208, 0.2296], ["O", "2i", 0.2842, 0.5051, 0.2015]]}}, "notes_on_the_results": {"notes": ["DFT reaches this structure both by itself and after a learned potential has taken the relaxation's first steps. No distortion of lower symmetry was looked for, except any that an order of spins or orbitals brings, so the crystal may be unstable against one.", "Through its 12 O, Sr shares faces with 6 Sr, 4 Co and 4 Pt, and corners with 12 Sr. Through its 6 O, Co shares faces with 8 Sr, and corners with 6 Pt. Through its 6 O, Pt shares faces with 8 Sr, and corners with 6 Co.", "The magnetic order is undecided, since the lowest states are too close to rank with confidence.", "Occupations of the d shells' natural orbitals, out of 1 for each spin, with U = 2.3 eV on Co: Co, majority 1.00 × 3, 0.98 × 2 and minority 0.99, 0.34, 0.25, 0.21, 0.18.", "The electrons with a U may settle in several states, and this is the lowest that a search found in this cell.", "The crystal comes out as a metal with its U, which suits insulators: a U favours moments, and an order of charges or orbitals that would open a gap can be missed."]}, "run_times": {"relaxation_and_ground_state": ["The learned potential PET-OMat, first guess at the structure, which DFT may not use (10 atoms): 11 s on 4 vCPUs (AMD EPYC).", "Our DFT code, r²SCAN+U single point, 8 runs (10 atoms): from 10 s (48 k-points, spin-polarised, light settings) to 36 s (100 k-points, spin-polarised) on 4 vCPUs (AMD EPYC), summing to 2.6 min.", "Our DFT code, r²SCAN+U single point, 11 runs (spin-polarised, light settings): from 13 s to 25 s (both of those: 20 atoms, 108 k-points) on 16 vCPUs (AMD EPYC), summing to 3.4 min.", "Our DFT code, r²SCAN+U search for the lowest filling of the orbitals, 3 runs (10 atoms, 3×3×3 k-mesh, spin-polarised, light settings): 17 s to 2.1 min each on 4 vCPUs (AMD EPYC), summing to 3.9 min.", "Our DFT code, r²SCAN+U relaxation, 7 runs (spin-polarised): from 16 s (10 atoms, 5×5×5 k-mesh, 6 steps) to 1.8 min (20 atoms, 168 k-points, 7 steps) on 16 vCPUs (AMD EPYC), summing to 7.9 min.", "Our DFT code, r²SCAN+U single point (10 atoms, 6×6×6 k-mesh, spin-polarised, light settings): 23 s on 16 vCPUs (AMD EPYC).", "Our DFT code, r²SCAN+U single point with band energies, 2 runs (10 atoms, 810 k-points, spin-polarised): 33 s (bands at 14 k-points) and 64 s (bands at 868 k-points) on 16 vCPUs (AMD EPYC).", "Our DFT code, r²SCAN+U single point with density of states (10 atoms, 180 k-points, 1,440-point k-mesh for the density of states, spin-polarised): 29 s on 16 vCPUs (AMD EPYC).", "Our DFT code, r²SCAN+U+SOC single point with density of states (10 atoms, 180 k-points, 1,440-point k-mesh for the density of states): 5.5 min on 16 vCPUs (AMD EPYC).", "Together these used 5.6 vCPU-hours."]}}